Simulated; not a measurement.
{"formula": "MnAuAl", "space_group": "P6_3/mmc", "property": "Mössbauer parameters", "of": {"nucleus": "197Au"}, "method": {"name": "r²SCAN", "program": "dft", "known_error": "Those of linear gold(I) were 11 to 38% too small, and those of square-planar gold(III) up to 1.9 mm/s off, most of all where the measured one is near zero. These runs use the DFT code's usual PAW data, as the ground state did."}, "notes": ["The hyperfine field rests on the calculated magnetic order, leaves out its orbital and dipolar parts, which can be as large, and isn't given as a value. It has hardly been tested at this nucleus, and may be several times off.", "Spin–orbit coupling is left out, which can move the gradients at and beside Au. In our tests it moved some heavy elements' by next to nothing, and Bi's in Bi₂Se₃ by over half.", "The gradients are those of the magnetic state, whose order, uneven filling of the orbitals or slight distortion can give a site a gradient or an asymmetry that the structure's symmetry forbids.", "The line was fitted to shifts from −1.47 to +2.45 mm/s, so one outside that range may be further off.", "The remaining notes are on the crystal's structure and ground state.", "r²SCAN can give a metal moments that are too large, or that the real one lacks, and can choose the wrong order.", "r²SCAN's large moments on Mn made several metals' volumes over 5% too large in our tests."], "caution": "The crystal's structure or ground state is in some doubt; see the notes after the results.", "structure": {"cell": {"a": 4.4, "c": 5.673}, "sites": [["Mn", "2a", 0, 0, 0], ["Au", "2c", "1/3", "2/3", 0.25], ["Al", "2d", "1/3", "2/3", 0.75]], "relaxed_in": "r²SCAN", "starting_structure": "a calculated one from the Alexandria database"}, "values": {"sites": {"Au": {"isomer_shift_mm_per_s": null, "quadrupole_splitting_mm_per_s": 2.11, "Vzz_1e21_V_per_m2": 19.8, "asymmetry": 0.18, "Vzz_axis": "along c (towards a neighbouring Al)", "contact_hyperfine_field_T": null}}}, "ground_state": {"method": "r²SCAN", "program": "dft", "energy_above_hull_meV_per_atom": 9, "magnetic_order": "antiferromagnetic"}, "notes_on_the_results": {"notes": ["The parameters are for atoms at rest. Velocities are for the γ ray of 77.3 keV. The splitting has the sign of eQVzz, for the ground level's tabulated quadrupole moment Q of +547 mb (Stone, IAEA, INDC(NDS)-0833, 2021).", "At Au the isomer shift comes out as +4.55 mm/s.", "At Au the calculation gives a contact hyperfine field of size 36.9 T.", "By Löwdin's projections in the DFT code, Au's d orbitals hold 9.58 electrons, and dxy + dx²−y² − (dxz + dyz)/2 − dz² is −0.03, with z along the axis of Vzz. These counts move charge from anions to cations, so they compare only between sites with like neighbours, and to about 0.03 electron. A positive imbalance makes Vzz more positive, but uneven p orbitals, which aren't counted, often outweigh it.", "The isomer shift is against a source in Pt, from the density at the nucleus by a straight line that is fitted to the measured shifts of 12 sites. It misses those by nearly a fifth of their range, so the shift isn't given as a value.", "The remaining notes are on the crystal's structure and ground state.", "In its magnetic order, a distortion strains the crystal by up to 0.2% and shifts atoms by up to 0.01 Å, which is averaged out in the structure that is given."]}, "run_times": {"this_property": ["r²SCAN single point with electric field gradients (12 atoms, 960 k-points, spin-polarised): 24 s on 16 vCPUs (Intel Xeon).", "r²SCAN single point with electric field gradients on a coarser k-mesh as a check (12 atoms, 480 k-points, spin-polarised): 53 s on 4 vCPUs (Intel Xeon).", "r²SCAN single point (12 atoms, 480 k-points, spin-polarised): 36 s on 16 vCPUs (AMD EPYC).", "Together these used 20 vCPU-minutes."]}}